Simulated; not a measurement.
{"formula": "Sc2HfZr4", "space_group": "R3m", "property": "relaxed structure and formation energy", "method": {"name": "r²SCAN", "program": "dft", "known_error": "On alloys and other crystals with few anions or none in our tests, it missed measured formation enthalpies by 0.05 eV per atom and volumes by 1.5% on average. Its competing phases and elements may have used any of our builds. Put on one zero, their energies agreed within 0.13 meV per atom in nine of ten, but about one magnetic run in fifty ended in another state."}, "notes": ["A learned potential took the relaxation's first steps, and DFT finished it. No distortion of lower symmetry was looked for, except any that an order of spins or orbitals brings, so the crystal may be unstable against one.", "In our tests the cohesive energies of 22 transition metals missed by 0.4 eV per atom on average, and a compound carries its elements' errors in proportion.", "The states at the Fermi level are averaged over about 0.1 eV.", "A label such as Sc1 counts that element's sites, in the structure's order.", "The formation energy is relative to hcp Sc (ferromagnetic in r²SCAN, unlike the real metal; the moments lower that metal by about 40 meV per Sc atom), hcp Hf and ω-Zr (lower in r²SCAN than its usual form).", "Our list of phases has no other structure of this formula, so none was compared."], "caution": "Some of these results are doubtful; see the notes after them.", "values": {"formation_energy_eV_per_atom": 0.026, "energy_above_hull_meV_per_atom": 56, "cohesive_energy_eV_per_atom": 5.28, "band_gap_eV": 0.0, "states_at_fermi_level_per_eV_per_atom": 0.97, "unenhanced_sommerfeld_coefficient_mJ_per_K2_per_mol_of_atoms": 2.3, "density_g_per_cm3": 6.36, "volume_Å3_per_atom": 23.63, "magnetic_order": "ferromagnetic", "kind_of_order_is_decided_in_this_method": false, "net_moment_μB_per_formula_unit": 0.27, "formation_energy_with_spin_orbit_eV_per_atom": 0.025, "band_gap_with_spin_orbit_eV": 0.0, "states_at_fermi_level_with_spin_orbit_per_eV_per_atom": 0.98, "dimensions_of_bonding": 3, "is_polar": true, "nearest_neighbours_Å": {"Hf–Zr": 3.12, "Zr–Zr": 3.17, "Sc–Zr": 3.18}, "neighbours": {"Sc1": "6 Zr (3 at 3.18 and 3 at 3.22 Å) and 6 Sc at 3.25 Å [anticuboctahedron]", "Sc2": "6 Zr (3 at 3.23 and 3 at 3.28 Å) and 6 Sc at 3.25 Å [cuboctahedron]", "Hf": "6 Zr (3 at 3.12 and 3 at 3.15 Å) and 6 Hf at 3.25 Å [anticuboctahedron]", "Zr1": "9 Zr (3 at 3.17 and 6 at 3.25 Å) and 3 Sc at 3.22 Å [anticuboctahedron]", "Zr2": "6 Sc (3 at 3.18 and 3 at 3.23 Å) and 6 Zr at 3.25 Å [anticuboctahedron]", "Zr3": "3 Hf at 3.12 Å, 6 Zr at 3.25 Å and 3 Sc at 3.28 Å [anticuboctahedron]", "Zr4": "3 Hf at 3.15 Å and 9 Zr (3 at 3.17 and 6 at 3.25 Å) [anticuboctahedron]"}, "lowest_mixture_of_other_formulas": [{"formula": "ScHfZr4", "space_group": "Immm", "share_of_atoms": 0.857, "formation_energy_eV_per_atom": -0.035, "structure_is_from": "OQMD"}, {"formula": "Sc", "share_of_atoms": 0.143}], "energy_above_that_mixture_meV_per_atom": 56}, "structure": {"cell": {"a": 3.251, "c": 54.227}, "sites": [["Sc", "3a", 0, 0, 0], ["Sc", "3a", 0, 0, 0.0957], ["Hf", "3a", 0, 0, 0.1913], ["Zr", "3a", 0, 0, 0.2851], ["Zr", "3a", 0, 0, 0.3806], ["Zr", "3a", 0, 0, 0.8119], ["Zr", "3a", 0, 0, 0.9046]], "relaxed_in": "r²SCAN", "before_relaxation": {"source": "a calculated one from the Alexandria database", "space_group": "R3m", "cell": {"a": 3.236, "c": 54.283}, "sites": [["Sc", "3a", 0, 0, 0], ["Sc", "3a", 0, 0, 0.0956], ["Hf", "3a", 0, 0, 0.1911], ["Zr", "3a", 0, 0, 0.2853], ["Zr", "3a", 0, 0, 0.3807], ["Zr", "3a", 0, 0, 0.8114], ["Zr", "3a", 0, 0, 0.9044]]}}, "notes_on_the_results": {"notes": ["The values with spin–orbit coupling rest on a further run, with no atom moved and the spins started along c. All the others leave it out. The coupling's change in the states at the Fermi level is only rough, above all near a band's edge, since its tetrahedra aren't corrected for the bands' curvature.", "The hull is built from a list of measured and predicted phases of these elements, in the same method. Most of those were relaxed by a learned potential and then loosely by DFT, which in a few left the potential's cell as it was. Where a further search of such a phase's structure and magnetic order ended lower and lowers the hull, that result counts.", "The magnetic order is undecided, since the lowest states are too close to rank with confidence. DFT often gives a metal weak moments that the real one lacks, so this one's may not be real."]}, "run_times": {"relaxation_and_ground_state": ["The learned potential PET-MAD, first guess at the structure, which DFT may not use (7 atoms): 14 s on 4 vCPUs (Intel Xeon).", "r²SCAN single point, 13 runs (7 atoms): from 9 s (256 k-points, light settings) to 82 s (625 k-points, spin-polarised) on 4 vCPUs (AMD EPYC), summing to 6.5 min.", "r²SCAN relaxation (7 atoms, 289 k-points, spin-polarised, 5 steps): 36 s on 16 vCPUs (AMD EPYC).", "r²SCAN single point with band energies (7 atoms, 625 k-points, bands at 148 k-points, spin-polarised): 36 s on 16 vCPUs (AMD EPYC).", "r²SCAN single point with density of states (7 atoms, 169 k-points, 1,352-point k-mesh for the density of states, spin-polarised): 20 s on 16 vCPUs (AMD EPYC).", "r²SCAN+SOC single point with density of states (7 atoms, 169 k-points, 1,352-point k-mesh for the density of states): 51 s on 16 vCPUs (AMD EPYC).", "Together these used 65 vCPU-minutes."]}}